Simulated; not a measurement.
{"formula": "K4TlBr5", "space_group": "Immm", "property": "spin–orbit splittings at the band edges", "method": {"name": "r²SCAN with spin–orbit coupling", "program": "dft", "known_error": "In our tests on 11 semiconductors with no atom heavier than tellurium, r²SCAN's split-off energies were typically 5% under the measured ones (in Carrier and Wei, arXiv:cond-mat/0403409), while its gaps are usually too narrow, and its spin splittings have had only one test against measurement (Sakano et al., arXiv:1205.3005)."}, "notes": ["The bands, and so the gap, were made self-consistent with spin–orbit coupling, with no atom moved.", "The crystal has an inversion, which with time reversal keeps every level twofold, so no band's spins are split.", "Coordinates of k are in the reciprocal axes of the conventional cell.", "The remaining notes are on the crystal's structure and ground state.", "Without spin–orbit coupling, the gap in r²SCAN+rVV10 of a halide of Tl or Pb is typically about 10% too narrow.", "With spin–orbit coupling a gap in r²SCAN+rVV10 is usually too narrow, so it needn't be nearer the real one than the gap without."], "caution": "Some of these results are doubtful; see the notes after them.", "structure": {"cell": {"a": 4.626, "b": 6.55, "c": 23.225}, "sites": [["K", "4i", 0, 0, 0.2012], ["K", "4i", 0, 0, 0.4004], ["Tl", "2a", 0, 0, 0], ["Br", "2d", 0.5, 0, 0.5], ["Br", "4j", 0.5, 0, 0.1024], ["Br", "4j", 0.5, 0, 0.3007]], "relaxed_in": "r²SCAN+rVV10", "starting_structure": "a calculated one from the Alexandria database"}, "values": {"r²SCAN_gap_without_the_coupling_eV": 4.04, "r²SCAN_gap_with_the_coupling_eV": 3.54, "valence_top_at": "near k = (0.21, 0.5, 0.38)", "conduction_bottom_at": "zone-boundary point k = (0, 0.5, 0.5)", "valence_spin_splitting_meV": 0, "valence_spin_splitting_coefficient_α_eV_Å": 0, "conduction_spin_splitting_meV": 0, "conduction_spin_splitting_coefficient_α_eV_Å": 0}, "ground_state": {"method": "r²SCAN+rVV10", "program": "dft", "energy_above_hull_meV_per_atom": 6, "magnetic_order": "none"}, "notes_on_the_results": {"notes": ["Without the coupling, the conduction edge at the zone-boundary point k = (0, 0.5, 0.5) has three levels within 1.66 eV. With it, the second pair of levels there lies 785 meV higher than the first, and the third 2.11 eV higher. The closest fit to one threefold level has a split-off energy of 982 meV. That doesn't count as a value, since levels so far apart may be unrelated, and fit by chance.", "Without the coupling, the valence edge isn't a threefold level that lies clear of the other bands, so it gets no split-off energy."]}, "run_times": {"this_property": ["r²SCAN single point, 2 runs (10 atoms): 10 s (25 k-points) and 23 s (120 k-points) on 4 vCPUs (Intel Xeon).", "r²SCAN single point with band energies, 4 runs (10 atoms, 25 k-points): from 12 s (bands at 17 k-points) to 29 s (bands at 42 k-points) on 4 vCPUs (Intel Xeon), summing to 88 s.", "r²SCAN single point with band energies (10 atoms, 25 k-points, bands at 68 k-points): 7 s on 16 vCPUs (Intel Xeon).", "r²SCAN+SOC single point with band energies (10 atoms, 25 k-points, with a search for the band edges over many further k-points): 13 s on 16 vCPUs (Intel Xeon).", "Together these used 13 vCPU-minutes."]}}